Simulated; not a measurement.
{"formula": "LaIn2Bi3", "space_group": "Cmmm", "property": "orbital make-up of the electronic states", "method": {"name": "r²SCAN+rVV10, with Löwdin's projections of the states", "program": "our DFT code", "known_error": "In our tests on 61 crystals, our DFT code and VASP agreed within 0.05 eV on a centre and 1 point on a share nine times in ten, but another choice of orbitals often changes a share by 10 to 60% of itself, and typically moves a centre by 0.1 eV, or by 0.3 for an early metal's d and 0.7 for a metal's p."}, "notes": ["Our DFT code projects the states on free atoms' orbitals, made orthogonal by Löwdin's method, and our own script averages over energy, so counts and shares are approximate.", "A shell's centre is the mean energy of the middle 80% of its filled states, over all its element's atoms, and its marks are the means around their 10% and 90% points. Its count includes its share of the bonds, so a formally empty shell has one too.", "Energies are from the Fermi level, and states are counted down to −12 eV, or −17 for La 5d, In 5s, In 5p, Bi 6s and Bi 6p. A shell may have gaps between its marks, so its centre is a mean and needn't be a level. Weight in a distant band can pull a mark far out, and the centre too.", "Densities of states are of both spins, and are converged to about 5%, except beside narrow peaks and in dips. Those at the Fermi level are averaged over about 0.1 eV, so beside a steep edge they take in its tail.", "The rest of the states lies in shells that aren't named, such as most elements' outer s, or in no orbital, as between the atoms. Most metals' empty p shells aren't projected on, so their neighbours' counts and shares take in part of that weight.", "The d shell of La is wide enough to take in part of the neighbours' states, so its weight in the filled states and at the Fermi level can be too high.", "The f shell of La is empty in the free atom, so its count is mixed in from other states, and its weight in the filled states and at the Fermi level depends much on the projection.", "These states are calculated without spin–orbit coupling, which would split Bi 6p and In 5p."], "values": {"filled_shells": {"La 5d": {"electrons_per_atom": 2.3, "centre_eV": -2.18, "lower_mark_eV": null, "upper_mark_eV": -0.5}, "La 4f": {"electrons_per_atom": 0.2, "centre_eV": -1.28, "lower_mark_eV": -4.5, "upper_mark_eV": -0.2}, "In 5s": {"electrons_per_atom": 1.6, "centre_eV": -4.42, "lower_mark_eV": -6.7, "upper_mark_eV": -1.1}, "In 5p": {"electrons_per_atom": 1.5, "centre_eV": null, "lower_mark_eV": null, "upper_mark_eV": -0.9}, "Bi 6s": {"electrons_per_atom": 1.8, "centre_eV": -10.8, "lower_mark_eV": -12.0, "upper_mark_eV": -6.2}, "Bi 6p": {"electrons_per_atom": 3.1, "centre_eV": -2.54, "lower_mark_eV": -5.6, "upper_mark_eV": -0.7}}, "states_at_the_fermi_level_per_eV_per_atom": 0.38, "mean_states_per_eV_per_atom_in_ranges_from_the_fermi_level": {"−1.5 to 0 eV": 0.54, "−0.3 to 0 eV": 0.4, "0 to 0.3 eV": 0.48, "0 to 1.5 eV": 0.68}, "shares_at_the_fermi_level_percent": {"Bi 6p": 46, "La 5d": 21, "In 5p": 15, "In 5s": 6, "La 4f": 5, "Bi 6s": 4, "the rest": 3}, "states_at_the_fermi_level_per_eV_per_atom_of_its_element": {"La 5d": 0.48, "La 4f": 0.11, "In 5s": 0.065, "In 5p": 0.17, "Bi 6s": 0.027, "Bi 6p": 0.35}}, "structure": {"cell": {"a": 4.874, "b": 15.152, "c": 9.851}, "sites": [["La", "4i", 0, 0.3522, 0], ["In", "2a", 0, 0, 0], ["In", "2d", 0, 0, 0.5], ["In", "4j", 0, 0.3303, 0.5], ["Bi", "4l", 0, 0.5, 0.2597], ["Bi", "8n", 0, 0.1677, 0.2448]], "relaxed_in": "r²SCAN+rVV10", "starting_structure": "a calculated one from the Alexandria database"}, "ground_state": {"method": "r²SCAN+rVV10", "program": "our DFT code", "energy_above_hull_meV_per_atom": 130, "magnetic_order": "none"}, "notes_on_the_results": {"notes": ["Part of In 5p lies far down, among the s bands, which pull its lower mark down to −11.3 eV, and can pull its centre too, which comes out at −3.85 eV, so neither is given as a value.", "Part of La 5d lies far down, among the s bands, which pull its lower mark down to −7.9 eV, so that isn't given as a value.", "Within 1.5 eV of the Fermi level the density of states, per eV and atom and averaged over about 0.1 eV, is highest (0.99) at +1.45 eV. Within 1.5 eV of the Fermi level it is lowest (0.35) at −0.05 eV."]}, "run_times": {"this_property": ["Our DFT code, r²SCAN+rVV10 single point with density of states (12 atoms, 256 k-points, 1,372-point k-mesh for the density of states): 1.7 min on 16 vCPUs (Intel Xeon)."]}}